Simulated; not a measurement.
{"formula": "In0.633Bi0.367N", "space_group": "P6_3mc", "property": "random alloy", "of": {"alloy": "In1-xBixN", "x": 0.367}, "method": {"name": "r²SCAN on a special quasirandom cell of 120 atoms, at 0 K and without the entropy of mixing; the gap is HSE06's without spin–orbit coupling, self-consistent on one k-point, plus what a dense mesh adds in the end members, and with degenerate band edges averaged", "program": "The DFT code, and icet 4.0 for the arrangement", "known_error": "In our tests on 14 alloys of tetrahedral semiconductors, the gap (with spin–orbit coupling, where that was calculated) was on average 0.2 eV narrower than the measured one (mostly at low temperature)."}, "notes": ["The distances are means over each shared site's 4 nearest atoms in the structure that is given, and leave out any bond that the cell has formed since.", "The formation energy is relative to rhombohedral Bi, tetragonal In and N₂ molecules.", "Coordinates of k are in the reciprocal axes of the conventional cell."], "caution": "Some of these results are doubtful; see the notes after them.", "structure": {"cell": {"a": 3.716, "c": 5.764}, "sites": [[{"In": 0.633, "Bi": 0.367}, "2b", "1/3", "2/3", 0], ["N", "2b", "1/3", "2/3", 0.3829]], "relaxed_in": "r²SCAN", "starting_structure": "one between the relaxed InN and BiN, both begun in the structure of InN, which is a measured one from the Crystallography Open Database"}, "values": {"band_gap_eV": 1.53, "band_gap_with_spin_orbit_eV": 1.47, "gap_type": null, "bowing_at_this_x_eV": null, "end_members_gaps_in_this_structure_eV": {"InN": 0.67}, "mixing_energy_meV_per_atom": 58.2, "interaction_parameter_eV_per_shared_site": 0.501, "formation_energy_eV_per_atom": 0.276, "density_g_per_cm3": 7.88, "volume_Å3_per_atom": 17.21, "volume_above_vegards_law_percent": -0.4, "mean_lengths_of_the_given_structures_bonds_Å": {"In–N": 2.18, "Bi–N": 2.44}}, "ground_state": {"method": "r²SCAN", "program": "dft", "energy_above_hull_meV_per_atom": 342}, "notes_on_the_results": {"notes": ["The cell didn't keep the structure that is given, since its atoms moved up to 1.6 Å from their sites, so its values are those of a distorted form.", "The valence top has only 4% of its weight near k = (0.15, 0.15, 0) and the conduction bottom has only 14% of its weight at Γ, unlike an end member's, so the gap counts as neither direct nor indirect. It may be narrower in a larger cell.", "The gap with spin–orbit coupling is HSE06's, less the 0.06 eV that the coupling takes from r²SCAN's gap in this cell.", "The bowing has no value, since the end members' structures differ too much. Taken as they stand, the gaps would give 3.54 eV.", "That figure is of the gap from near k = (0.15, 0.15, 0) to Γ, which is 1.30 eV in InN and 4.16 in BiN.", "In the form that it relaxes to, BiN has a gap of 1.46 eV.", "BiN keeps this space group, but differs much from InN in its atoms' places or its cell's shape, and the mixing energy and Vegard's law are taken from that form.", "By a learned potential, BiN would distort in this structure and gain 170 meV per atom. Its energy and volume leave that out, while the alloy's cell was free to distort, so the mixing energy may be too low, and the departure from Vegard's law may be the distortion's.", "Among measured and predicted phases the hull is of InN (P6_3mc), solid N2 (Pa-3) and Bi, and lies 284 meV per atom below those end members.", "The structure is the supercell's average, in InN's symmetry, and the atoms lie up to 1.59 Å from its sites. A learned potential took the relaxation's first steps, and DFT finished it."]}, "run_times": {"this_property": ["r²SCAN single point, 4 runs (4 atoms): from 3 s (600 k-points, light settings) to 9 s (240 k-points) on 4 vCPUs (AMD EPYC), summing to 21 s.", "r²SCAN relaxation (4 atoms, 847 k-points, 5 steps): 7 s on 4 vCPUs (AMD EPYC).", "r²SCAN relaxation (4 atoms, 4,332 k-points, 3 steps): 8 s on 16 vCPUs (AMD EPYC).", "r²SCAN single point with band energies, 2 runs (4 atoms, 847 k-points): 3 s (bands at 3 k-points) and 6 s (bands at 300 k-points) on 4 vCPUs (AMD EPYC).", "The learned potential PET-MAD, first guess at the structure, which DFT may not use (4 atoms): 14 s on 4 vCPUs (AMD EPYC).", "r²SCAN single point, 4 runs (4 atoms): from 5 s (567 k-points) to 9 s (240 k-points) on 4 vCPUs (AMD EPYC), summing to 27 s.", "r²SCAN relaxation, 3 runs (4 atoms): from 5 s (144 k-points, 2 steps) to 10 s (196 k-points, 7 steps) on 4 vCPUs (AMD EPYC), summing to 22 s.", "r²SCAN relaxation (120 atoms, 2×2×2 k-mesh, 12 steps): 4.0 min on 16 vCPUs (AMD EPYC).", "r²SCAN single point with band energies, 7 runs (4 atoms): from 4 s (30 k-points, bands at 5 k-points) to 8 s (144 k-points, bands at 80 k-points) on 4 vCPUs (AMD EPYC), summing to 43 s.", "r²SCAN single point with band energies (120 atoms, 1 k-point, bands at 19 k-points): 2.4 min on 16 vCPUs (AMD EPYC).", "The learned potential PET-MAD, relaxations of the shaken end members, with the choice of their supercell (120 atoms): 6.7 min on 4 vCPUs (AMD EPYC).", "HSE06 single point with band energies, 4 runs (4 atoms, bands at 5 k-points): from 10 s (30 k-points) to 18 s (320 k-points) on 16 vCPUs (AMD EPYC), summing to 56 s.", "icet and the learned potential PET-MAD, search for a special quasirandom structure, and its relaxation to start DFT from (120 atoms): 5.7 min on 4 vCPUs (AMD EPYC).", "r²SCAN+SOC single point with band energies, 2 runs (4 atoms, 30 k-points, bands at 5 k-points): 7 to 8 s each on 4 vCPUs (AMD EPYC).", "r²SCAN+SOC single point with band energies (120 atoms, 1 k-point, bands at 2 k-points): 2.6 min on 16 vCPUs (AMD EPYC).", "HSE06 single point with unfolded bands (120 atoms, 1 k-point, bands at 3 k-points): 28 min on 32 vCPUs (AMD EPYC).", "Together these used 19 vCPU-hours.", "Its runs, timed or not, include those on its pure end members."]}}